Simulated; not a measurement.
{"series": "The electrons' wind on dissolved Ru in conductors for wiring", "what_changes": "the conductor, and the jump where it has several", "about": "These values are gathered from the members' own records, and the series may have further members that aren't given here. A pair of members is compared in the methods that have both. The methods disagree on it if two put it in opposite orders, each by more than any stated margin, and it's otherwise too close to tell if one is within that margin. Signs are counted likewise. A percentage is null where the mean size is within the margin. Agreement between methods doesn't show that they're right.", "quantities": [{"quantity": "the wind's coefficient K, in µΩ·cm, for a current along the jump", "methods_and_checks": ["By our own script, with one relaxation time, on Hamiltonians from plane-wave PAW DFT, for a named jump into a vacancy in the bulk. K is the current's work over the whole jump, divided by the jump's length, the charge e and the current density. It's negative where the atom is pushed along the electrons' flow, towards the anode, and K over the metal's resistivity is the wind's part of this jump's effective charge Z*. The field's direct force isn't in it. An element's measured Z* combines all the jumps that carry it through the crystal, and a solute's also has the flow of vacancies around it. This method missed its lab check. Against 14 firmly measured effective charges times resistivities, nearly all in noble or simple metals, the main method had the wrong sign in 1 (sodium, whose cold cell distorted), and erred by a factor of 1.7 on average, with a wrong sign counted as tenfold. Against 14 less certain ones it had the wrong sign in 4, and the factor was 3.3. In transition metals its sign was wrong in 3 of 4. Most measurements include the direct force, and laboratories differ severalfold. We found none for Ru, Mo, Rh, Ir, W or a compound."], "members": [{"member": "Ru's jump of 2.53 Å along [0 0.5 0.5] in Cu", "note": "The search found moments, which the wind's runs have, but the path was relaxed without them.", "r²SCAN": -610.0, "PBEsol": -713.0, "RPBE": -731.0}, {"member": "Ru's jump of 2.69 Å along [0 0.5 0.5] in Rh", "note": "K's real sign may be the opposite, since this method often had the wrong sign against the few, uncertain measurements in transition metals. The search found moments, which the wind's runs have, but the path was relaxed without them.", "r²SCAN": 56.0, "PBEsol": 57.0, "RPBE": 49.0}, {"member": "Ru's jump of 2.72 Å along [0 0.5 0.5] in Ir", "note": "K's real sign may be the opposite, since this method often had the wrong sign against the few, uncertain measurements in transition metals. The search found moments, which the wind's runs have, but the path was relaxed without them.", "r²SCAN": 36.0, "PBEsol": 52.0, "RPBE": 46.0}, {"member": "Ru's jump of 2.73 Å along [0.5 0.5 0.5] in Mo", "note": "K's real sign may be the opposite, since this method often had the wrong sign against the few, uncertain measurements in transition metals.", "r²SCAN": -144.0, "PBEsol": -140.0, "RPBE": -147.0, "LAK": -148.0}, {"member": "Ru's jump of 2.86 Å along [0.5 0.5 0.5] in Ta", "note": "K's real sign may be the opposite, since this method often had the wrong sign against the few, uncertain measurements in transition metals.", "r²SCAN": 91.0, "PBEsol": 90.0, "RPBE": 90.0, "LAK": 65.0}, {"member": "Ru's jump of 2.74 Å along [0.5 0.5 0.5] in W", "note": "K's real sign may be the opposite, since this method often had the wrong sign against the few, uncertain measurements in transition metals.", "r²SCAN": -356.0, "PBEsol": -288.0, "RPBE": -342.0, "LAK": -413.0}, {"member": "Ru's jump of 2.83 Å along [0 0.5 0.5] in Al", "note": "The path bends 0.6 Å off the straight line.", "r²SCAN": -882.0, "PBEsol": -910.0, "RPBE": -923.0, "LAK": -884.0}, {"member": "Ru's jump of 2.86 Å along [0.5 0.5 0.5] in Nb", "note": "K's real sign may be the opposite, since this method often had the wrong sign against the few, uncertain measurements in transition metals.", "r²SCAN": 102.0, "PBEsol": 93.0, "RPBE": 101.0, "LAK": 116.0}, {"member": "Ru's jump of 2.58 Å along [0.5 0.5 0.5] in V"}, {"member": "Ru's jump of 2.77 Å along [0 0.5 0.5] in Pd"}, {"member": "Ru's jump of 2.79 Å along [0 0.5 0.5] in Pt"}, {"member": "Ru's jump of 2.90 Å along [0 0.5 0.5] in Ag", "note": "The band itself, on fewer k-points, had its top at 1.15 eV. In r²SCAN the atom's d shell abruptly changes its filling, so K is rough. The straight line between two Hamiltonians is an assumption, and these runs can't say whether a real atom has such states. The functionals differ widely here. A magnetic defect's scattering depends on how near each puts its spin-split levels to the Fermi level, so the first one's value is no surer than the others'. The search found moments, which the wind's runs have, but the path was relaxed without them.", "r²SCAN": -404.0, "PBEsol": -752.0, "RPBE": -696.0}, {"member": "Ru's jump of 2.92 Å along [0 0.5 0.5] in Au", "note": "The band itself, on fewer k-points, had its top at 1.28 eV. In r²SCAN the atom's d shell abruptly changes its filling, so K is rough. The straight line between two Hamiltonians is an assumption, and these runs can't say whether a real atom has such states. The functionals differ widely here. A magnetic defect's scattering depends on how near each puts its spin-split levels to the Fermi level, so the first one's value is no surer than the others'. The search found moments, which the wind's runs have, but the path was relaxed without them. Even the cell's outer half moves by 0.07 Å (rms), so the strain fills the cell. ", "r²SCAN": -299.0, "PBEsol": -583.0, "RPBE": -518.0}]}]}